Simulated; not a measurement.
{"material": "amorphous SiO₂/largely crystalline HfO₂ with an oxide layer of Na", "family": "dipole layers between amorphous silica and largely crystalline hafnia", "design": {"dopant": "Na", "codopant": null, "share": 50}, "added_cations_1e14_per_cm2": {"Na": 7.26}, "method": "Learned potentials made this structure. NEP89 quenched the two films, and PET-MAD relaxed them, and then, with every mass set to 25 u, melted the middle of the stack at 5000 K, held it at 3200 K for 4.5 ps, cooled it to 1400 K in 9 ps and then to 100 K, and relaxed it. r²SCAN at 500 eV (PAW, Γ point, dipole correction) then relaxed it for up to 12 steps, towards 0.12 eV/Å. Atoms tagged 0 stayed where the potentials put them, and those tagged 2 moved as one body. The undoped stacks' and crystalline oxides' values were calculated beforehand in the DFT code, with the same PAW files. A threshold shift is the vacuum step of a blank, which is the same stack with a layer of HfO₂, less this stack's.", "check_against_measurements": "This method missed its check: for six elements, differences between mean shifts were 0.32 V off, where 0.25 was allowed and predicting no change gives 0.44. That supports a large change's direction, and not its size. The other quantities are unchecked. No measured shift was compared for Na.", "limits": "There is no silicon channel, gate metal or fixed charge, and the layer was put at the interface by hand. The potentials have no explicit long-range electrostatics. PET-MAD's energies favour large dipoles more than r²SCAN's do, so it probably exaggerates differences between layers. The slab's free faces can set its gap. The melt's height is fixed by an assumed volume for each oxide, which the added thickness mostly repeats.", "note": "This is one small glass. Its step scatters from glass to glass by 0.6 to 1.2 V, depending on the layer, so only the mean of many is a prediction. A state's shares are as the DFT code divides it among the atoms, and another division would give other shares.", "zero_of_the_shifts": "The blank only adds HfO₂ to HfO₂, which should shift nothing, yet its vacuum step lies 0.26 ± 0.05 V from that of the stack with no layer, for an unknown cause. So the zero of these shifts is unsure by about that much, and those from the blank were mostly more negative than the measured ones.", "threshold_shift_of_all_cells_V": {"mean": -1.595, "standard_error": 0.097, "cells": 127, "mean_from_the_stack_with_no_layer": -1.33}, "r2SCAN": {"vacuum_step_hafnia_less_silica_eV": 0.099, "slab_gap_eV": 3.859, "highest_filled_state_shares": {"O": 0.95, "Si": 0.0, "Hf": 0.04, "Na": 0.0}, "lowest_empty_state_shares": {"O": 0.63, "Si": 0.19, "Hf": 0.03, "Na": 0.15}, "threshold_shift_V": -2.022, "largest_force_left_eV_per_angstrom": 0.052, "dopants": {"Na": {"effective_coordination_number": 4.28, "oxygen_bond_angstrom": 2.396, "share_of_its_oxygens_on_Si": 0.66, "share_of_its_oxygens_on_Hf": 0.55}}, "Si_O_Si_bridges": 44, "oxygens_on_one_Si": 9, "O_O_bonds": 0}, "structure_from_the_learned_potentials": {"cell_angstrom": [10.5, 10.5, 28.0], "elements": "O O O O O Si O Si O O O O Si O Si O Si O Si O O O O Si O Si Si Si O Si O O O Si O Si Si O Si Si O O Si O O Si O Si O O O O O O O Si Si O O O O Si O O O O O O Si O O Si O O O O Hf O Hf Hf Hf Hf O O O O O O O Hf O O O O O O Hf O Hf Hf O O O O O O Hf O O O O Hf O Hf O O O Hf O Hf O O O O Hf O O O O O Hf Hf Hf O O Hf Hf O O Hf O Hf Hf Hf Na Na O Na Na Na O O Na Na O Na", "tags": "111010001010100110011111111010010001111111010010001100111010000001000010112111222221212221211121221211112122112121212222221122122212111112112112111111111111", "positions_angstrom": [[4.293, 1.643, 10.417], [2.88, 7.83, 10.05], [5.966, 5.11, 11.297], [7.817, 4.798, 8.069], [8.031, 6.31, 12.238], [1.522, 1.25, 6.318], [5.402, 3.393, 7.812], [4.64, 0.647, 6.449], [5.909, 2.992, 15.114], [2.52, 8.545, 5.498], [3.867, 4.638, 9.828], [1.077, 5.396, 6.799], [4.34, 0.301, 9.478], [9.558, 6.74, 8.03], [8.636, 4.002, 6.913], [9.577, 0.944, 9.544], [4.151, 8.161, 11.178], [3.071, 0.876, 6.204], [10.462, 2.067, 8.672], [5.774, 7.728, 11.587], [3.342, 9.1, 12.276], [7.461, 6.743, 9.727], [5.234, 1.52, 12.836], [7.769, 8.046, 15.173], [2.708, 1.217, 12.57], [2.066, 10.174, 12.514], [6.119, 1.68, 14.197], [1.106, 8.886, 6.216], [8.006, 8.763, 16.678], [4.436, 5.568, 5.817], [0.708, 10.421, 5.755], [0.703, 2.525, 10.114], [4.964, 9.688, 5.816], [10.241, 6.297, 6.611], [1.336, 2.779, 5.713], [9.002, 2.338, 13.423], [4.351, 4.986, 11.337], [8.806, 3.891, 12.86], [3.983, 2.014, 11.97], [0.061, 1.18, 10.885], [3.706, 6.39, 11.801], [9.39, 5.129, 10.301], [2.011, 4.146, 6.345], [0.991, 10.384, 11.252], [1.316, 8.785, 7.842], [4.153, 4.334, 8.297], [0.136, 5.782, 12.592], [5.995, 3.208, 6.288], [0.04, 7.7, 5.833], [4.352, 5.691, 7.438], [1.385, 9.668, 13.838], [9.815, 1.549, 12.256], [7.597, 3.036, 6.182], [9.241, 5.176, 5.943], [2.824, 10.329, 9.171], [9.284, 5.24, 11.999], [6.792, 6.522, 11.202], [9.753, 3.099, 7.654], [7.578, 1.566, 13.482], [5.626, 4.54, 5.423], [3.855, 8.33, 7.737], [4.02, 8.399, 6.107], [4.667, 7.1, 5.371], [5.421, 1.825, 5.684], [1.115, 1.322, 7.863], [4.925, 9.517, 10.293], [2.792, 3.655, 7.698], [5.012, 0.698, 8.034], [2.661, 8.774, 8.759], [3.067, 4.83, 5.303], [3.872, 3.66, 12.204], [8.626, 5.834, 8.999], [3.786, 0.475, 17.048], [5.683, 0.503, 15.202], [2.259, 2.228, 22.696], [3.932, 5.717, 16.953], [4.01, 9.64, 18.561], [5.855, 8.583, 18.489], [7.508, 8.626, 22.269], [2.257, 6.039, 21.173], [0.508, 8.627, 22.271], [0.508, 3.375, 22.271], [7.508, 7.152, 20.881], [9.285, 0.565, 18.98], [0.507, 9.877, 20.686], [3.838, 8.255, 16.936], [0.509, 1.904, 20.881], [5.759, 7.48, 22.695], [0.509, 4.627, 20.688], [5.582, 7.018, 17.256], [9.256, 9.92, 22.642], [0.578, 8.325, 16.997], [2.289, 3.256, 18.954], [6.263, 7.365, 15.316], [9.257, 2.228, 22.694], [9.339, 3.226, 18.861], [4.009, 8.625, 22.272], [7.507, 1.903, 20.88], [5.526, 1.683, 16.983], [5.757, 6.039, 21.173], [2.244, 8.525, 18.914], [0.682, 3.15, 16.968], [5.677, 0.557, 18.9], [0.571, 5.82, 17.047], [2.258, 7.479, 22.697], [9.23, 8.552, 18.823], [5.757, 0.79, 21.17], [9.258, 7.478, 22.696], [3.788, 2.97, 16.908], [7.542, 1.006, 17.136], [4.006, 4.625, 20.69], [0.455, 9.71, 18.565], [7.507, 9.876, 20.685], [2.204, 7.119, 17.492], [4.006, 9.875, 20.688], [5.889, 3.316, 18.286], [2.255, 9.92, 22.645], [2.257, 0.79, 21.171], [0.508, 7.153, 20.882], [9.258, 0.791, 21.17], [5.758, 2.23, 22.696], [5.757, 4.671, 22.647], [8.263, 3.743, 16.701], [9.363, 5.78, 19.01], [7.508, 3.375, 22.271], [4.008, 1.903, 20.882], [2.287, 5.79, 19.027], [4.008, 7.152, 20.885], [7.506, 4.626, 20.688], [2.255, 4.67, 22.648], [7.616, 4.464, 18.487], [9.258, 6.04, 21.172], [7.587, 9.884, 18.458], [8.932, 6.844, 15.312], [9.669, 2.229, 14.871], [2.181, 1.833, 17.519], [4.059, 4.359, 18.53], [9.257, 4.669, 22.644], [2.221, 0.526, 19.07], [9.325, 2.082, 17.149], [5.758, 9.921, 22.644], [0.539, 4.42, 18.594], [9.357, 7.107, 17.368], [4.008, 3.375, 22.272], [7.326, 4.978, 15.04], [1.554, 6.023, 10.877], [7.445, 6.157, 17.38], [10.101, 10.32, 14.964], [6.869, 9.811, 12.376], [10.244, 7.821, 13.549], [0.505, 0.61, 17.042], [5.584, 5.777, 19.018], [3.833, 9.596, 15.024], [10.291, 4.615, 15.166], [8.181, 8.995, 13.978], [4.012, 4.212, 15.042]]}, "structure_after_r2SCAN": {"cell_angstrom": [10.5, 10.5, 28.0], "elements": "O O O O O Si O Si O O O O Si O Si O Si O Si O O O O Si O Si Si Si O Si O O O Si O Si Si O Si Si O O Si O O Si O Si O O O O O O O Si Si O O O O Si O O O O O O Si O O Si O O O O Hf O Hf Hf Hf Hf O O O O O O O Hf O O O O O O Hf O Hf Hf O O O O O O Hf O O O O Hf O Hf O O O Hf O Hf O O O O Hf O O O O O Hf Hf Hf O O Hf Hf O O Hf O Hf Hf Hf Na Na O Na Na Na O O Na Na O Na", "tags": "111010001010100110011111111010010001111111010010001100111010000001000010112111222221212221211121221211112122112121212222221122122212111112112112111111111111", "positions_angstrom": [[4.182, 1.773, 10.306], [2.921, 7.881, 10.064], [5.988, 5.195, 11.301], [7.817, 4.798, 8.069], [8.068, 6.462, 12.181], [1.522, 1.25, 6.318], [5.402, 3.393, 7.812], [4.64, 0.647, 6.449], [6.009, 3.555, 14.7], [2.52, 8.545, 5.498], [3.887, 4.752, 9.805], [1.077, 5.396, 6.799], [4.296, 0.372, 9.465], [9.558, 6.74, 8.03], [8.636, 4.002, 6.913], [9.609, 0.992, 9.608], [4.175, 8.241, 11.199], [3.071, 0.876, 6.204], [10.462, 2.067, 8.672], [5.796, 7.816, 11.505], [3.381, 9.186, 12.285], [7.457, 6.761, 9.677], [5.406, 1.778, 12.573], [7.878, 8.634, 14.84], [2.856, 1.3, 12.595], [2.146, 10.292, 12.505], [6.261, 2.161, 13.935], [1.106, 8.886, 6.216], [8.177, 9.422, 16.299], [4.436, 5.568, 5.817], [0.708, 10.421, 5.755], [0.763, 2.603, 10.039], [4.964, 9.688, 5.816], [10.241, 6.297, 6.611], [1.336, 2.779, 5.713], [9.18, 2.636, 13.346], [4.373, 5.094, 11.321], [9.127, 4.195, 12.833], [4.021, 2.159, 11.882], [0.158, 1.297, 10.892], [3.747, 6.49, 11.82], [9.44, 5.197, 10.266], [2.011, 4.146, 6.345], [1.098, 10.509, 11.225], [1.316, 8.785, 7.842], [4.153, 4.334, 8.297], [0.238, 6.222, 12.376], [5.995, 3.208, 6.288], [0.04, 7.7, 5.833], [4.352, 5.691, 7.438], [1.427, 9.855, 13.816], [10.042, 1.775, 12.272], [7.597, 3.036, 6.182], [9.241, 5.176, 5.943], [2.815, 10.337, 9.124], [9.412, 5.519, 11.922], [6.812, 6.609, 11.166], [9.753, 3.099, 7.654], [7.709, 2.013, 13.227], [5.626, 4.54, 5.423], [3.855, 8.33, 7.737], [4.02, 8.399, 6.107], [4.667, 7.1, 5.371], [5.421, 1.825, 5.684], [1.115, 1.322, 7.863], [4.921, 9.653, 10.329], [2.792, 3.655, 7.698], [5.012, 0.698, 8.034], [2.661, 8.774, 8.759], [3.067, 4.83, 5.303], [3.817, 3.783, 12.139], [8.626, 5.834, 8.999], [3.913, 1.122, 16.745], [5.86, 1.058, 15.022], [2.405, 2.905, 22.382], [4.076, 6.362, 16.63], [4.14, 10.299, 18.264], [6.018, 9.259, 18.156], [7.655, 9.302, 21.955], [2.403, 6.716, 20.86], [0.654, 9.303, 21.958], [0.655, 4.052, 21.957], [7.655, 7.829, 20.567], [9.438, 1.22, 18.68], [0.654, 10.554, 20.373], [3.988, 8.9, 16.662], [0.655, 2.581, 20.568], [5.906, 8.157, 22.381], [0.655, 5.304, 20.375], [5.718, 7.664, 16.96], [9.402, 10.596, 22.328], [0.704, 8.972, 16.715], [2.434, 3.917, 18.656], [6.376, 7.97, 15.009], [9.403, 2.905, 22.381], [9.492, 3.892, 18.601], [4.155, 9.302, 21.958], [7.653, 2.58, 20.567], [5.662, 2.319, 16.733], [5.904, 6.716, 20.859], [2.385, 9.168, 18.609], [0.82, 3.786, 16.676], [5.786, 1.229, 18.597], [0.715, 6.463, 16.721], [2.404, 8.156, 22.384], [9.344, 9.208, 18.494], [5.903, 1.467, 20.857], [9.404, 8.155, 22.383], [3.948, 3.622, 16.62], [7.674, 1.65, 16.891], [4.152, 5.302, 20.376], [0.608, 10.342, 18.286], [7.654, 10.553, 20.371], [2.341, 7.771, 17.176], [4.152, 10.552, 20.374], [6.042, 3.993, 17.978], [2.402, 10.597, 22.332], [2.404, 1.467, 20.858], [0.655, 7.83, 20.568], [9.404, 1.467, 20.856], [5.904, 2.906, 22.382], [5.904, 5.348, 22.334], [8.439, 4.353, 16.406], [9.518, 6.448, 18.689], [7.654, 4.052, 21.958], [4.154, 2.58, 20.568], [2.431, 6.452, 18.706], [4.154, 7.828, 20.571], [7.652, 5.303, 20.374], [2.401, 5.347, 22.334], [7.786, 5.105, 18.18], [9.404, 6.716, 20.858], [7.729, 10.511, 18.154], [9.051, 7.446, 15.004], [9.783, 2.502, 14.797], [2.332, 2.492, 17.233], [4.201, 5.028, 18.228], [9.404, 5.345, 22.331], [2.389, 1.177, 18.773], [9.483, 2.66, 16.938], [5.905, 10.598, 22.331], [0.684, 5.078, 18.287], [9.498, 7.746, 17.042], [4.154, 4.051, 21.959], [7.45, 5.56, 14.773], [1.65, 6.043, 10.712], [7.583, 6.796, 17.077], [10.234, 10.642, 14.966], [6.824, 10.211, 12.05], [10.274, 8.285, 13.209], [0.681, 1.236, 16.8], [5.699, 6.46, 18.706], [4.033, 10.198, 14.824], [10.429, 5.146, 14.95], [8.244, 9.485, 13.559], [4.155, 4.888, 14.786]]}, "run_times": ["melt and quench of 2 cells with the learned potential PET-MAD, 64 runs (156 atoms): 2,113 to 5,849 s each on 4 vCPUs (AMD EPYC, Intel Xeon).", "r²SCAN relaxation, 127 runs (156 atoms): 108 to 734 s each on 16 vCPUs (AMD EPYC, Intel Xeon).", "HSE06 single point, 4 runs (156 atoms): 373 to 751 s each on 16 vCPUs (AMD EPYC, Intel Xeon)."]}